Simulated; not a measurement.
{"formula": "MnCoSn", "space_group": "Pmmn", "property": "magnetic ground state among collinear orders", "method": {"name": "r²SCAN", "program": "dft", "known_error": "On metals of V to Ni other than oxides and halides in our tests, it told rightly whether a magnet has a net moment or is an antiferromagnet in 82 of 96, made strong magnets' net moments 14% too large on average, and gave moments to 13 of 22 that have no magnetic order. Its competing phases and elements may have used one too. Put on one zero, their energies agreed within 0.13 meV per atom in nine of ten, but about one magnetic run in fifty ended in another state."}, "notes": ["The moments are spins alone, and a site's is that within a sphere whose radius is about 0.4 of its atom's shortest bond.", "A label such as Co1 counts that element's sites, in the structure's order.", "The values with spin–orbit coupling rest on a further run, with no atom moved and the spins started along c. All the others leave it out.", "r²SCAN puts the magnetic metals Cr, Fe and Co too low in energy beside many of their compounds, so one that has been made can seem unstable, most of all where that element is among its competing phases. r²SCAN puts grey tin, the reference for Sn, about 0.1 eV per atom too far below white tin, the metal (against the real difference in Mehl et al., arXiv:2010.07168). So a metal's formation energy can be about 0.1 eV too high for each Sn atom, as our fit to measured intermetallics also finds, with a wide scatter. That changes its energy above the hull only where elemental Sn is a competing phase.", "Plain r²SCAN's moments in the antiferromagnetic metals that we tested were about right where the measured ones are large, but 1 to 2 μB too high where those are about 2 μB or less. Plain r²SCAN also gives moments, small or large, to many metals that have no magnetic order.", "r²SCAN's large moments on Mn made several metals' volumes over 5% too large in our tests."], "caution": "Some of these results are doubtful; see the notes after them.", "values": {"magnetic_order": "antiferromagnetic", "kind_of_order_is_decided_in_this_method": true, "net_moment_μB_per_formula_unit": 0.0, "site_moments_μB": {"Mn": [3.67, -3.67], "Co1": [1.42, -1.42], "Co2": [1.33, -1.33], "Sn1": [0.06, -0.06]}, "with_spin_orbit": {"sizes_of_spin_moments_μB": {"Mn": 3.68, "Co": 1.39}}, "without_it_on_the_same_k_points": {"sizes_of_spin_moments_μB": {"Mn": 3.68, "Co": 1.39}}, "list_of_orders": [{"order": "parallel spins (1.0 μB on Co)", "energy_meV_per_magnetic_atom": 0}, {"order": "the ground state's order (spins opposed in none of the Mn–Mn pairs at 2.74 Å and 1/6 of the Co–Mn pairs at 2.87 Å)", "energy_meV_per_magnetic_atom": 31}, {"order": "spins opposed in half of the Mn–Mn pairs at 2.74 Å and 1/4 of the Co–Mn pairs at 2.87 Å (0.8 to 1.2 μB on Co)", "energy_meV_per_magnetic_atom": 37}, {"order": "spins opposed in all of the Mn–Mn pairs at 2.74 Å and half of the Co–Mn pairs at 2.87 Å (0.9 μB on Co)", "energy_meV_per_magnetic_atom": 100}]}, "measured": ["Measured on MnCoSn (Ni2In type, P63/mmc): saturation moment per atom 0.7 μB."], "structure": {"origin_choice": 2, "cell": {"a": 4.111, "b": 5.39, "c": 8.387}, "sites": [["Mn", "4e", 0.25, 0.0003, 0.2479], ["Co", "2a", 0.25, 0.25, 0.6508], ["Co", "2b", 0.25, 0.75, 0.8474], ["Sn", "2a", 0.25, 0.25, 0.9502], ["Sn", "2b", 0.25, 0.75, 0.5488]], "relaxed_in": "r²SCAN", "starting_structure": "a calculated one from the Open Quantum Materials Database"}, "ground_state": {"method": "r²SCAN", "program": "dft", "energy_above_hull_meV_per_atom": 118}, "notes_on_the_results": {"notes": ["By their coarse meshes of k-points, the list's energies can be several meV off.", "The crystal's structure is within 0.1 Å of space group Cmcm.", "The crystal's relaxation began in space group P6_3/mmc with 6 atoms in the primitive cell, and didn't keep that symmetry.", "Spins are parallel out to 3.62 Å, and opposed in all of the Co1–Mn pairs at 3.64 Å and in none of the Co1–Co1 pairs at 4.11 Å.", "This is the lowest state found from ten collinear starts. The list's distances and energies, per Mn or Co atom, are from rougher runs with fewer k-points, on the structure to which parallel spins first relaxed. With the two compared states relaxed and with the full k-points, this state lies 7.9 meV per Mn or Co atom below parallel spins. The list leaves out further states, from +67 up.", "This order ends lower than in the list, after a relaxation that strains the crystal by up to 10.5% and shifts atoms by up to 0.52 Å.", "Parallel spins gain 12.4 meV per Mn or Co atom by a distortion that changes the crystal's symmetry, to which an opposed order led, and the comparison allows for that."]}}